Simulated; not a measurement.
{"formula": "PbCeAg2Br8", "space_group": "P-1", "property": "orbital make-up of the electronic states", "method": {"name": "r²SCAN+rVV10, with Löwdin's projections of the states", "program": "our DFT code", "known_error": "In our tests on 61 crystals, our DFT code and VASP agreed within 0.05 eV on a centre and 1 point on a share nine times in ten, but another choice of orbitals often changes a share by 10 to 60% of itself, and typically moves a centre by 0.1 eV, or by 0.3 for an early metal's d and 0.7 for a metal's p."}, "notes": ["Our DFT code projects the states on free atoms' orbitals, made orthogonal by Löwdin's method, and our own script averages over energy, so counts and shares are approximate.", "A shell's centre is the mean energy of the middle 80% of its filled states, over all its element's atoms, and its marks are the means around their 10% and 90% points. Its count includes its share of the bonds, so a formally empty shell has one too.", "Energies are from the valence-band top, and states are counted down to −12 eV, or −17 for Pb 6s, Pb 6p, Ce 5d and Br 4p. A shell may have gaps between its marks, so its centre is a mean and needn't be a level. Weight in a distant band can pull a mark far out, and the centre too.", "The shares of the highest filled and the lowest empty state are means over any states that are degenerate with them. Those within 0.3 eV can differ, since a flatter band nearby can outweigh that state.", "The rest of the states lies in shells that aren't named, such as most elements' outer s, or in no orbital, as between the atoms. Most metals' empty p shells aren't projected on, so their neighbours' counts and shares take in part of that weight.", "The d shell of Ce is wide enough to take in part of the neighbours' states, so its weight in the filled states can be too high.", "These states are calculated without spin–orbit coupling, which would split Br 4p, Ce 4f and Pb 6p.", "The remaining notes are on the crystal's structure and ground state.", "r²SCAN leaves the 4f electron of trivalent Ce at the Fermi level, which can make an insulator a metal. A partly filled 4f shell has several states in r²SCAN, and a calculation can end in one that is up to 0.1 eV per atom above the lowest.", "r²SCAN+rVV10 puts Cu's and Ag's filled d levels too high, so such a compound's gap is typically 1 to 2 eV too narrow, and can close."], "caution": "The crystal's structure or ground state is in some doubt; see the notes after the results.", "values": {"filled_shells": {"Ag 4d": {"electrons_per_atom": 9.9, "centre_eV": -2.28, "lower_mark_eV": -3.6, "upper_mark_eV": -0.8}, "Pb 6s": {"electrons_per_atom": 2.0, "centre_eV": -6.93, "lower_mark_eV": -8.0, "upper_mark_eV": -1.2}, "Pb 6p": {"electrons_per_atom": 1.4, "centre_eV": null, "lower_mark_eV": null, "upper_mark_eV": -1.7}, "Ce 5d": {"electrons_per_atom": 2.0, "centre_eV": null, "lower_mark_eV": null, "upper_mark_eV": -1.5}, "Ce 4f": {"electrons_per_atom": 1.0, "centre_eV": -1.49, "lower_mark_eV": -2.5, "upper_mark_eV": -0.5}, "Br 4p": {"electrons_per_atom": 5.3, "centre_eV": -2.3, "lower_mark_eV": -3.7, "upper_mark_eV": -0.8}}, "shares_within_0.3_eV_of_the_valence_band_top_percent": {"Br 4p": 60, "Ag 4d": 31, "Ce 4f": 3, "Pb 6s": 2, "Ce 5d": 1, "Pb 6p": 1, "the rest": 2}, "shares_within_0.3_eV_of_the_conduction_band_bottom_percent": {"Ce 4f": 95, "Br 4p": 4}, "shares_of_the_highest_filled_state_percent": {"Br 4p": 55, "Ag 4d": 27, "Ce 4f": 13, "Pb 6s": 3, "the rest": 2}, "shares_of_the_lowest_empty_state_percent": {"Ce 4f": 100}}, "structure": {"cell": {"a": 6.784, "b": 6.829, "c": 8.808, "alpha": 108.51, "beta": 90.1, "gamma": 101.15}, "sites": [["Ag", "2i", 0.5022, 0.7064, 0.1911], ["Pb", "1a", 0, 0, 0], ["Ce", "1b", 0, 0, 0.5], ["Br", "2i", 0.0849, 0.7243, 0.1995], ["Br", "2i", 0.1294, 0.7658, 0.6741], ["Br", "2i", 0.3813, 0.2411, 0.5158], ["Br", "2i", 0.4154, 0.2592, 0.0883]], "relaxed_in": "r²SCAN+rVV10", "starting_structure": "a calculated one from the Alexandria database"}, "ground_state": {"method": "r²SCAN+rVV10", "program": "our DFT code", "energy_above_hull_meV_per_atom": 43, "magnetic_order": "none"}, "notes_on_the_results": {"notes": ["Part of Pb 6p lies far down, among the s bands, which pull its lower mark down to −14.1 eV, and can pull its centre too, which comes out at −4.15 eV, so neither is given as a value.", "Part of Ce 5d lies far down, among the s bands, which pull its lower mark down to −14.5 eV, and can pull its centre too, which comes out at −4.12 eV, so neither is given as a value.", "The remaining notes are on the crystal's structure and ground state.", "Its Ce comes out tetravalent, with no moment, which is doubtful in a compound without N, O, F or Cl: in our tests Ce was trivalent in all 30 such compounds that had a gap and a measured structure, though most of their formulas ask for that. So the real crystal, if it exists, may have moments on Ce, and then a narrower gap or none, whatever the method's usual error."]}, "run_times": {"this_property": ["Our DFT code, r²SCAN+rVV10 single point with density of states (12 atoms, 100 k-points, 567-point k-mesh for the density of states): 2.2 min on 16 vCPUs (Intel Xeon)."]}}